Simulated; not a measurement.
{"formula": "Cu3MnS4", "space_group": "I-42m", "property": "surface energy and work function", "of": {"face": "(1 0 1)", "termination": "half a plane of Cu, with S at 0.59 Å, Cu at 1.17 Å, S at 1.76 Å and Mn at 2.34 Å beneath it as cut"}, "method": {"name": "r²SCAN on a slab", "program": "dft", "known_error": "In our r²SCAN tests on four faces of Fe and Ni, work functions were 0.25 to 1.0 eV too low, and Fe's mean surface energy matched measurement; other magnets' are untested."}, "notes": ["The slab was started in the crystal's magnetic order, and no other was tried at the face.", "The surface stress is rough: in our test on one face of a metal, it went from 0.8 to 1.9 N/m with the mesh and the thickness.", "The moments are sizes, for each element's outermost atoms, however deep those lie. Each is within a sphere whose radius is about 0.4 of its atom's shortest bond, so a change in that bond at the face changes the value by that alone.", "The cut leaves half of one plane on each side, and a face that ends in a whole plane can have very different values.", "The cut breaks 13.1 Cu–S (2.26 to 2.27 Å) bonds per nm², for the two new faces together.", "The slab is bare and stoichiometric. A learned potential (PET-OMat) chose its cut and starting positions, from which r²SCAN relaxed it. A reconstruction may have been missed, and no other thickness was tried.", "The remaining notes are on the crystal's structure and ground state.", "Without a U, r²SCAN can turn an insulating sulfide or selenide with moments into a metal, as r²SCAN did GaV₄S₈ in our tests, though most such metals had no gap in HSE06 either.", "r²SCAN can give a metal moments that are too large, or that the real one lacks, and can choose the wrong order."], "caution": "Some of these results are doubtful; see the notes after them.", "structure": {"cell": {"a": 5.235, "c": 10.406}, "sites": [["Cu", "2a", 0, 0, 0], ["Cu", "4d", 0, 0.5, 0.25], ["Mn", "2b", 0, 0, 0.5], ["S", "8i", 0.2496, 0.2496, 0.3748]], "relaxed_in": "r²SCAN", "starting_structure": "a calculated one from the Alexandria database", "slab": {"atoms": 48, "thickness_A": 14.0, "surface_cell": {"a": 5.24, "b": 11.65, "gamma": 90.0}}}, "values": {"surface_energy_J_per_m2": 0.58, "work_function_eV": 5.81, "tensile_surface_stress_averaged_over_directions_N_per_m": 0.0, "outer_atoms_move_out_from_slab_middle_A": {"Cu": -1.3}, "moment_within_spheres_of_topmost_atoms_μB": {"Mn": {"least": 2.52, "greatest": 3.33}}, "their_moment_within_spheres_in_the_crystal_μB": {"Mn": 3.37}}, "ground_state": {"method": "r²SCAN", "program": "dft", "energy_above_hull_meV_per_atom": 15, "magnetic_order": "ferrimagnetic"}, "notes_on_the_results": {"notes": ["Relaxing moves Cu atoms by up to 1.4 Å, so the values are of a face that has rearranged, and may no longer end as it was cut.", "Another cut of this face gives 0.58 J/m², as the mean of its two sides.", "The remaining notes are on the crystal's structure and ground state.", "Learned potentials relaxed some other structures of this formula and put them higher, and DFT didn't calculate them, so one may still be lower."]}, "run_times": {"this_property": ["The learned potential PET-OMat, first guess at the structure, which DFT may not use (8 atoms): 7 s on 4 vCPUs (AMD EPYC).", "The learned potential PET-OMat, screening and relaxations of candidate slabs, 3 runs (at most 96 atoms): from 42 s (1 face) to 6.1 min (13 faces) on 16 vCPUs (AMD EPYC), summing to 7.9 min.", "r²SCAN relaxation in a fixed cell, 5 runs (spin-polarised, cell with vacuum): from 25 s (16 atoms, 49 k-points, 7 steps) to 7.5 min (64 atoms, 18 k-points, 8 steps) on 16 vCPUs, summing to 20 min.", "r²SCAN single point, 10 runs (spin-polarised): from 23 s (16 atoms, 121 k-points, cell with vacuum) to 11 min (64 atoms, 36 k-points, cell with vacuum) on 16 vCPUs, summing to 39 min.", "Together these used 18 vCPU-hours.", "These runs were for 5 cuts of its faces together."]}}